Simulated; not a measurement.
{"formula": "Zr2InC", "space_group": "P6_3/mmc", "property": "cell", "units": {"volume": "Å³ per atom", "a": "Å", "c": "Å"}, "notes": ["A calculated cell leaves out zero-point and thermal expansion, unless its method names them.", "The starting structure is a calculated one from the Materials Project, with 8 atoms in the primitive cell.", "A method without structure_from relaxed the crystal itself. Its time sums all of its runs on this crystal, with any search of magnetic orders. A method with structure_from starts from that ground state, whose runs its time leaves out, and so does one with relaxed_again_from, which then relaxes the crystal by its own method. Runs on elements and free atoms, which many crystals share, are mostly left out too. Machines differ, so like runs' times can differ severalfold. K-points are counted before symmetry."], "calculated": {"the local density approximation": [{"method": "LDA", "program": "our DFT code", "values": {"volume": 17.51, "a": 3.308, "c": 14.781}, "vCPU_hours": 0.1, "longest_run": "Our DFT code, LDA single point (8 atoms, 900 k-points): 24 s on 4 vCPUs (Intel Xeon)"}], "GGAs": [{"method": "BLYP", "program": "our DFT code", "values": {"volume": 19.25, "a": 3.417, "c": 15.225}, "vCPU_hours": 0.15, "longest_run": "Our DFT code, BLYP single point with band energies (8 atoms, 432 k-points, bands at 144 k-points): 41 s on 4 vCPUs (Intel Xeon)"}, {"method": "PBE", "program": "our DFT code", "values": {"volume": 18.52, "a": 3.366, "c": 15.104}, "vCPU_hours": 0.097, "longest_run": "Our DFT code, PBE single point with band energies (8 atoms, 432 k-points, bands at 148 k-points): 33 s on 4 vCPUs (Intel Xeon)"}, {"method": "PBEsol", "program": "our DFT code", "values": {"volume": 17.92, "a": 3.33, "c": 14.926}, "vCPU_hours": 0.12, "longest_run": "Our DFT code, PBEsol single point with band energies (8 atoms, 432 k-points, bands at 150 k-points): 34 s on 4 vCPUs (Intel Xeon)"}, {"method": "revPBE", "program": "our DFT code", "values": {"volume": 18.8, "a": 3.381, "c": 15.193}, "vCPU_hours": 0.11, "longest_run": "Our DFT code, revPBE single point with band energies (8 atoms, 432 k-points, bands at 144 k-points): 35 s on 4 vCPUs (Intel Xeon)"}, {"method": "RPBE", "program": "our DFT code", "values": {"volume": 18.9, "a": 3.387, "c": 15.227}, "vCPU_hours": 0.15, "longest_run": "Our DFT code, RPBE relaxation (8 atoms, 363 k-points, 6 steps): 30 s on 4 vCPUs (Intel Xeon)"}, {"method": "PBEsol, at 300 K with vibrations, on the crystal relaxed again in that", "program": "Our DFT code; the learned potential PET-OMAD; the learned potential PET-MAD; the learned potential PET-OMat", "relaxed_again_from": "r²SCAN", "calculation": "quasi-harmonic phonons", "notes": ["Learned potentials only chose its wavevectors and screened its stability."], "values": {"volume": 18.06}, "details": {"volume": "and 17.92 without them"}, "vCPU_hours": 2.0, "longest_run": "Our DFT code, PBEsol single point (32 atoms, 54 k-points): 35 s on 16 vCPUs (AMD EPYC)"}], "GGAs with dispersion forces": [{"method": "BEEF-vdW", "program": "VASP 6.6.1", "values": {"volume": 18.61, "a": 3.368, "c": 15.157}}, {"method": "optB86b-vdW", "program": "VASP 6.6.1", "values": {"volume": 18.19, "a": 3.348, "c": 14.99}}, {"method": "optB88-vdW", "program": "VASP 6.6.1", "values": {"volume": 18.43, "a": 3.365, "c": 15.034}}, {"method": "PBE+D3", "program": "our DFT code", "values": {"volume": 17.96, "a": 3.333, "c": 14.928}, "vCPU_hours": 0.12, "longest_run": "Our DFT code, PBE+D3 single point with band energies (8 atoms, 432 k-points, bands at 150 k-points): 34 s on 4 vCPUs (Intel Xeon)"}, {"method": "rev-vdW-DF2", "program": "VASP 6.6.1", "values": {"volume": 18.23, "a": 3.35, "c": 15}}, {"method": "revPBE+D3", "program": "our DFT code", "values": {"volume": 17.74, "a": 3.32, "c": 14.874}, "vCPU_hours": 0.13, "longest_run": "Our DFT code, revPBE+D3 relaxation (8 atoms, 363 k-points, 6 steps): 28 s on 4 vCPUs (Intel Xeon)"}, {"method": "rVV10", "program": "VASP 6.6.1", "values": {"volume": 18.8, "a": 3.386, "c": 15.153}}, {"method": "vdW-DF-cx", "program": "VASP 6.6.1", "values": {"volume": 18.01, "a": 3.336, "c": 14.945}}, {"method": "vdW-DF2", "program": "VASP 6.6.1", "values": {"volume": 19.62, "a": 3.438, "c": 15.336}}, {"method": "vdW-DF3-opt2", "program": "VASP 6.6.1", "values": {"volume": 18.17, "a": 3.347, "c": 14.982}}], "meta-GGAs": [{"method": "LAK", "program": "VASP 6.6.1", "values": {"volume": 19.08, "a": 3.397, "c": 15.277}}, {"method": "MS2", "program": "VASP 6.6.1", "values": {"volume": 18.16, "a": 3.347, "c": 14.972}}, {"method": "revTPSS", "program": "VASP 6.6.1", "values": {"volume": 18.07, "a": 3.342, "c": 14.95}}, {"method": "r²SCAN", "program": "our DFT code", "values": {"volume": 18.41, "a": 3.363, "c": 15.029}, "vCPU_hours": 0.079, "longest_run": "Our DFT code, r²SCAN single point with band energies (8 atoms, 432 k-points, bands at 148 k-points): 16 s on 4 vCPUs (AMD EPYC)"}, {"method": "r²SCAN", "program": "VASP 6.6.1", "values": {"volume": 18.41, "a": 3.363, "c": 15.037}}, {"method": "r²SCAN+D3", "program": "our DFT code", "values": {"volume": 18.15, "a": 3.349, "c": 14.954}, "vCPU_hours": 0.18, "longest_run": "Our DFT code, r²SCAN+D3 single point with band energies (8 atoms, 432 k-points, bands at 150 k-points): 42 s on 4 vCPUs (Intel Xeon)"}, {"method": "r²SCAN+D4", "program": "our DFT code", "values": {"volume": 18.3, "a": 3.357, "c": 14.998}, "vCPU_hours": 0.16, "longest_run": "Our DFT code, r²SCAN+D4 single point with band energies (8 atoms, 432 k-points, bands at 150 k-points): 31 s on 4 vCPUs (Intel Xeon)"}, {"method": "r²SCAN+rVV10", "program": "our DFT code", "values": {"volume": 18.24, "a": 3.354, "c": 14.975}, "vCPU_hours": 0.13, "longest_run": "Our DFT code, r²SCAN+rVV10 single point (8 atoms, 98 k-points, spin-polarised): 19 s on 4 vCPUs (Intel Xeon)"}, {"method": "SCAN", "program": "VASP 6.6.1", "values": {"volume": 18.28, "a": 3.36, "c": 14.964}}, {"method": "r²SCAN, at 300 K with vibrations", "program": "Our DFT code; the learned potential PET-OMAD; the learned potential PET-MAD; the learned potential PET-OMat", "structure_from": "r²SCAN", "calculation": "quasi-harmonic phonons", "notes": ["Learned potentials only chose its wavevectors and screened its stability."], "values": {"volume": 18.55}, "details": {"volume": "and 18.41 without them"}, "vCPU_hours": 3.3, "longest_run": "Our DFT code, r²SCAN single point (32 atoms, 54 k-points): 73 s on 16 vCPUs (AMD EPYC)"}], "hybrid functionals": [{"method": "B3LYP", "program": "our DFT code", "values": {"volume": 18.8, "a": 3.391, "c": 15.1}, "vCPU_hours": 0.65, "longest_run": "Our DFT code, B3LYP relaxation (8 atoms, 128 k-points, 5 steps): 2.1 min on 16 vCPUs (AMD EPYC)"}, {"method": "HSE06", "program": "our DFT code", "values": {"volume": 18.24, "a": 3.349, "c": 15.029}, "vCPU_hours": 0.54, "longest_run": "Our DFT code, HSE06 relaxation (8 atoms, 128 k-points, 6 steps): 1.7 min on 16 vCPUs (AMD EPYC)"}, {"method": "HSE06+D3", "program": "our DFT code", "values": {"volume": 17.49, "a": 3.305, "c": 14.793}, "vCPU_hours": 0.61, "longest_run": "Our DFT code, HSE06+D3 relaxation (8 atoms, 128 k-points, 6 steps): 1.8 min on 16 vCPUs (AMD EPYC)"}, {"method": "HSEsol", "program": "our DFT code", "values": {"volume": 17.86, "a": 3.327, "c": 14.908}, "vCPU_hours": 0.68, "longest_run": "Our DFT code, HSEsol relaxation (8 atoms, 128 k-points, 7 steps): 2.2 min on 16 vCPUs (AMD EPYC)"}, {"method": "PBE0", "program": "our DFT code", "values": {"volume": 18.23, "a": 3.347, "c": 15.034}, "vCPU_hours": 0.91, "longest_run": "Our DFT code, PBE0 relaxation (8 atoms, 128 k-points, 8 steps): 3.1 min on 16 vCPUs (AMD EPYC)"}, {"method": "r²SCAN0", "program": "our DFT code", "values": {"volume": 18.2, "a": 3.351, "c": 14.977}, "vCPU_hours": 1.4, "longest_run": "Our DFT code, r²SCAN0 relaxation (8 atoms, 128 k-points, 7 steps): 4.9 min on 16 vCPUs (Intel Xeon)"}, {"method": "r²SCANh", "program": "our DFT code", "values": {"volume": 18.32, "a": 3.358, "c": 15.009}, "vCPU_hours": 1.4, "longest_run": "Our DFT code, r²SCANh relaxation (8 atoms, 128 k-points, 6 steps): 4.8 min on 16 vCPUs (AMD EPYC)"}]}, "without_a_value": [{"methods": ["AM05 in VASP"], "why": "It gave no result. The electrons did not reach self-consistency."}, {"methods": ["OFR2 in VASP"], "why": "Our set-up doesn't run it."}, {"methods": ["AFQMC on the volume, on r²SCAN in our DFT code"], "why": "Our set-up doesn't run it: As it's set up here, AFQMC walks closed shells at one k-point, so it takes only an insulator without moments, and this crystal isn't one."}]}